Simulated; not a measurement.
{"formula": "BaSm2PtO5", "space_group": "P4/mbm", "property": "point defect", "of": {"defect": "K on Ba's site"}, "method": {"name": "HSE06 supercell at one k-point, with the atoms held where r²SCAN left them after a search in PBEsol, and corrected for its size", "program": "VASP 6.6.1, with our DFT code for the band gap and the permittivities, and pydefect 0.10.1 for the correction", "known_error": "Only two deep acceptors' levels were checked, which were 0.06 and 0.13 eV deeper than measured; it binds localised holes less deeply than our study in r²SCAN, by up to 2 eV in the widest gaps."}, "notes": ["Charges from +1 to −1 were calculated, in a supercell of 72 atoms whose images lie 11.1 Å apart. There, at one mean-value k-point, away from Γ, VASP relaxed ten defect structures with PBEsol, and then, with r²SCAN, the best at each charge that the defect held. A relaxation stops, often at its first step in the second functional, once it is predicted to gain under 4 meV more in the first or 8 meV in the second, and that gain is counted. One that runs out of steps may have up to 50 meV left. The size correction (after Kumagai and Oba) uses a static permittivity of 23 to 24 by axis.", "Only the nearest neighbours are listed, so longer bonds may be left out.", "In such a compound of Pt, HSE06's gap may be too wide as well as too narrow, and the levels' depths err with it.", "The remaining notes are on the crystal's structure and ground state.", "Sm is calculated as trivalent, with its 4f electrons held in the core, so their moment and levels are left out. Its PAW file is pslibrary's, regenerated with an added f projector that was set by agreement with VASP.", "Sm's empty 4f level may really lie below the conduction band, and narrow the gap.", "The gap in r²SCAN is usually too narrow, unless a real 4f level lies inside it.", "With spin–orbit coupling a gap in r²SCAN is usually too narrow, so it needn't be nearer the real one than the gap without.", "The ground state's values with spin–orbit coupling are our DFT code's without it, plus the changes that VASP finds in r²SCAN, since our DFT code can't add it with our PAW files that hold 4f electrons in the core."], "caution": "The crystal's structure or ground state is in some doubt; see the notes after the results.", "structure": {"cell": {"a": 6.683, "c": 5.915}, "sites": [["Ba", "2a", 0, 0, 0], ["Sm", "4h", 0.1734, 0.6734, 0.5], ["Pt", "2d", 0, 0.5, 0], ["O", "2b", 0, 0, 0.5], ["O", "8k", 0.3603, 0.8603, 0.256]], "relaxed_in": "r²SCAN", "starting_structure": "a measured one from the Crystallography Open Database"}, "values": {"host_band_gap_eV": 3.9, "stable_charges": [0, -1], "further_charges_may_be_stable": true, "transition_levels": [{"charges": "0/-1", "above_valence_band_eV": 0.4, "below_conduction_band_eV": 3.49}]}, "ground_state": {"method": "r²SCAN", "program": "our DFT code", "energy_above_hull_meV_per_atom": 0, "magnetic_order_without_4f_moments": "none"}, "notes_on_the_results": {"notes": ["VASP then ran HSE06 on two of the defect's structures and on the perfect cell, with the atoms held. Those are the states that were stable in r²SCAN or might become so, and the hybrid hasn't tested any other charge. The valence-band top is the perfect cell's highest level, moved by r²SCAN's step from its k-point to the true top, and the gap of 3.9 eV is HSE06's by our DFT code. These values leave out spin–orbit coupling, which narrows the ground state's gap by 0.14 eV. The 4f electrons of Sm are held in the core, so any band edge, level or trapping that they would bring is left out.", "As the Fermi level rises through the gap, the defect's charge goes from 0 to −1. (0/−1) lies 0.40 eV above the valence-band top and 3.49 eV below the conduction-band bottom. No positive state was found to be stable in the gap (but no starting structure put a second hole into the first one's distortion).", "Counting from the valence-band top, the study from r²SCAN's energies, in the same gap, has (0/−1) at 0.63 eV. That study's energy at a charge of 0 isn't plain r²SCAN's, whose self-interaction tends to spread a carrier. The trapped hole's energy is taken from its orbital, as calculated in the same structure without that carrier.", "At a charge of −1, it has 10 O at 2.99 to 3.06 Å and 4 Pt at 3.35 Å, where Ba had 10 O at 2.96 to 2.99 Å and 4 Pt at 3.34 Å. At a charge of 0, with one unpaired electron and 70% of the atoms' spin on one Pt and one O, it has 10 O at 2.97 to 3.09 Å and 4 Pt at 3.30 to 3.37 Å, where Ba had 10 O at 2.96 to 2.99 Å and 4 Pt at 3.34 Å.", "With self-interaction taken out, the study in r²SCAN traps a hole 0.63 eV from the valence-band top, at a charge of 0. Methods can differ by half an eV or more on such a carrier, even on one structure.", "The remaining notes are on the crystal's structure and ground state.", "The ground state's band edges weren't searched for again with spin–orbit coupling, so its gap with that may be too wide."]}, "run_times": {"this_property": ["Our DFT code, r²SCAN single point (18 atoms, 36 k-points): 8 s on 4 vCPUs (AMD EPYC).", "Our DFT code, HSE06 single point with band energies (18 atoms, 36 k-points, bands at 3 k-points): 2.1 min on 16 vCPUs (AMD EPYC).", "Our DFT code, r²SCAN single point with band energies (18 atoms, 5×5×5 k-mesh, bands at 4 k-points): 15 s on 4 vCPUs (AMD EPYC).", "Our DFT code, r²SCAN DFPT Γ-point phonons, permittivity and Born charges with their ground state (18 atoms, 36 k-points, 128-point k-mesh for the field's response in a reduced basis): 4.1 min on 16 vCPUs (AMD EPYC).", "pydefect, finite-size charge corrections, 16 runs: 2 to 3 s each on 4 vCPUs, summing to 33 s.", "Its runs, timed or not, include those on the perfect crystal, and the semilocal search for the defect's structures."]}}